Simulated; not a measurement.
{"formula": "C34H26", "space_group": "P-1", "property": "relaxed structure and formation energy", "method": {"name": "r²SCAN+rVV10", "program": "dft", "known_error": "On molecular and organic crystals with hydrogen in our tests, none with a Hubbard U, it put 14 formation energies 0.1 eV per atom below their measured enthalpies, and made volumes 5% too small, on average. Its competing phases and elements may have used any of our builds. Put on one zero, their energies agreed within 0.13 meV per atom in nine of ten, but about one magnetic run in fifty ended in another state."}, "notes": ["The hull is built from a list of measured and predicted phases of these elements, in the same method. Most of those were relaxed by a learned potential and then loosely by DFT, which in a few left the potential's cell as it was.", "The formation energy leaves out zero-point energy, which matters with so much hydrogen.", "The cohesive energy is relative to free atoms, and not to free molecules.", "An organic compound can lie far above the hull and still keep, since its bonds change only over high barriers.", "The groups are judged by their atoms' distances, and leave out bonds to metals.", "A label such as C1 counts that element's sites, in the structure's order.", "The formation energy is relative to graphite and H₂ molecules.", "Our list of phases has no other structure of this formula, so none was compared."], "caution": "Some of these results are doubtful; see the notes after them.", "values": {"formation_energy_eV_per_atom": 0.024, "energy_above_hull_meV_per_atom": 163, "cohesive_energy_eV_per_atom": 5.36, "band_gap_eV": 1.86, "gap_is_direct": false, "least_direct_gap_eV": 2.01, "density_g_per_cm3": 1.29, "volume_Å3_per_atom": 9.35, "magnetic_order": "none", "covalent_groups_of_non_metals_per_formula_unit": {"C34H26": 1}, "dimensions_of_bonding": 0, "is_polar": false, "nearest_neighbours_Å": {"C–H": 1.08, "C–C": 1.35}, "neighbours": {"C1, C2, C5 and C16": "3 C at 1.39 to 1.48 Å", "C3, C4, C6, C7, C8, C9, C10, C11, C12, C13, C14, C15 and C17": "1 H at 1.08 to 1.09 Å and 2 C at 1.35 to 1.45 Å (C–C–C 119 to 126°)", "H1, H2, H3, H4, H5, H6, H7, H8, H9, H10, H11, H12 and H13": "1 C at 1.08 to 1.09 Å"}, "lowest_mixture_of_other_formulas": [{"formula": "CH4", "space_group": "I-43m", "share_of_atoms": 0.542, "formation_energy_eV_per_atom": -0.258, "structure_is_from": "the Materials Project"}, {"formula": "C", "share_of_atoms": 0.458}], "energy_above_that_mixture_meV_per_atom": 163}, "measured": ["Measured at an unlisted temperature: a = 6.669 Å, b = 8.033 Å, c = 11.706 Å, α = 80.01°, β = 83.27° and γ = 83.93° (Xie et al., Crystal Growth & Design, 2007; COD 4504304). The relaxed volume is 8.2% smaller. In the measured cell, the relaxed fractional coordinates put every atom but H within 0.22 Å of its measured place, and every H within 0.41 Å. A measured place of H is often rough, above all where it was found with X-rays, which hardly see H and put it too near the atom that it is bonded to.", "Measured: volume 10.47 Å³/atom (293 K, diffraction)."], "structure": {"cell": {"a": 6.653, "b": 7.707, "c": 11.236, "alpha": 80.5, "beta": 83.38, "gamma": 82.79}, "sites": [["C", "2i", 0.011, 0.0366, 0.3724], ["C", "2i", 0.0253, 0.0895, 0.2396], ["C", "2i", 0.0574, 0.2182, -0.0091], ["C", "2i", 0.1303, 0.7676, 0.941], ["C", "2i", 0.1424, 0.0638, 0.5629], ["C", "2i", 0.149, 0.0957, 0.4363], ["C", "2i", 0.1466, 0.8311, 0.8177], ["C", "2i", 0.1347, 0.5531, 0.3446], ["C", "2i", 0.2135, 0.0747, 0.1699], ["C", "2i", 0.2293, 0.1392, 0.0465], ["C", "2i", 0.2132, 0.4967, 0.2355], ["C", "2i", 0.2538, 0.6361, 0.4067], ["C", "2i", 0.2717, 0.1489, 0.6259], ["C", "2i", 0.414, 0.5199, 0.1912], ["C", "2i", 0.4336, 0.2336, 0.5758], ["C", "2i", 0.4526, 0.6683, 0.3602], ["C", "2i", 0.4673, 0.3958, 0.7475], ["H", "2i", -0.02, 0.5329, 0.3814], ["H", "2i", 0.0666, 0.2662, 0.8944], ["H", "2i", 0.121, 0.432, 0.1865], ["H", "2i", 0.1919, 0.6819, 0.4911], ["H", "2i", 0.2267, 0.1475, 0.722], ["H", "2i", 0.2589, 0.1787, 0.3854], ["H", "2i", 0.2641, 0.7073, 0.9851], ["H", "2i", 0.2926, 0.8155, 0.7643], ["H", "2i", 0.3102, 0.3823, 0.7821], ["H", "2i", 0.3472, 0.0121, 0.2135], ["H", "2i", 0.376, 0.1273, -0.0068], ["H", "2i", 0.4907, 0.2275, 0.4817], ["H", "2i", 0.4789, 0.4698, 0.1088]], "relaxed_in": "r²SCAN+rVV10", "before_relaxation": {"source": "a measured one from the Crystallography Open Database", "space_group": "P-1", "cell": {"a": 6.669, "b": 8.033, "c": 11.706, "alpha": 80.01, "beta": 83.27, "gamma": 83.93}, "sites": [["C", "2i", 0.0099, 0.042, 0.3778], ["C", "2i", 0.0241, 0.0967, 0.2487], ["C", "2i", 0.0532, 0.2154, 0.0098], ["C", "2i", 0.127, 0.765, 0.9242], ["C", "2i", 0.1366, 0.0652, 0.562], ["C", "2i", 0.1419, 0.1029, 0.4404], ["C", "2i", 0.1437, 0.8234, 0.8054], ["C", "2i", 0.1471, 0.5566, 0.3406], ["C", "2i", 0.2072, 0.0776, 0.1803], ["C", "2i", 0.2218, 0.1375, 0.0613], ["C", "2i", 0.2245, 0.5116, 0.2349], ["C", "2i", 0.2634, 0.6379, 0.4005], ["C", "2i", 0.2654, 0.1475, 0.6247], ["C", "2i", 0.4177, 0.5455, 0.191], ["C", "2i", 0.4265, 0.2295, 0.5804], ["C", "2i", 0.4576, 0.6775, 0.3559], ["C", "2i", 0.4648, 0.3729, 0.7501], ["H", "2i", 0.016, 0.534, 0.3729], ["H", "2i", 0.064, 0.26, 0.9272], ["H", "2i", 0.14, 0.455, 0.1922], ["H", "2i", 0.204, 0.672, 0.4751], ["H", "2i", 0.213, 0.1453, 0.7081], ["H", "2i", 0.242, 0.184, 0.3966], ["H", "2i", 0.25, 0.71, 0.9626], ["H", "2i", 0.263, 0.809, 0.7621], ["H", "2i", 0.32, 0.355, 0.7791], ["H", "2i", 0.324, 0.022, 0.22], ["H", "2i", 0.346, 0.121, 0.0172], ["H", "2i", 0.477, 0.228, 0.5007], ["H", "2i", 0.484, 0.515, 0.1179]]}}, "notes_on_the_results": {"notes": ["DFT reaches this structure both by itself and after a learned potential has taken the relaxation's first steps. No distortion of lower symmetry was looked for, except any that an order of spins or orbitals brings, so the crystal may be unstable against one.", "Its volume ends 8% smaller than in the measured structure from which it began. The calculation leaves out thermal and zero-point expansion.", "The strongest bonds, judged by their lengths, form separate C₃₄H₂₆ groups, and the shortest contact between those is H–H at 2.13 Å. Between atoms other than H it is C–C at 3.28 Å.", "No moments survive from a start with parallel spins.", "The band gap is indirect, from Γ to the zone-boundary point k = (0.5, 0.5, 0.5). The least direct gap lies at Γ. Here k is in the reciprocal axes of the conventional cell.", "In our tests on crystals of molecules, so narrow a gap in r²SCAN+rVV10 was typically 25 to 40% narrower than HSE06's, which may itself be too narrow."]}, "run_times": {"relaxation_and_ground_state": ["The learned potential PET-MAD, first guess at the structure, which DFT may not use (60 atoms): 46 s on 4 vCPUs (AMD EPYC).", "r²SCAN+rVV10 single point, 2 runs (60 atoms, 18 k-points, spin-polarised): 20 to 22 s each on 16 vCPUs (Intel Xeon).", "r²SCAN+rVV10 relaxation, 5 runs (60 atoms): from 13 s (12 k-points, 5 steps) to 51 s (80 k-points, 2 steps) on 16 vCPUs (Intel Xeon), summing to 2.2 min.", "r²SCAN+rVV10 single point with band energies, 3 runs (60 atoms, 18 k-points): from 10 s (bands at 15 k-points) to 17 s (bands at 29 k-points) on 16 vCPUs, summing to 42 s.", "Together these used 61 vCPU-minutes."]}}